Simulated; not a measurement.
{"formula": "MgZrRhIn", "space_group": "F-43m", "property": "band gap under pressure", "method": {"name": "r²SCAN, from cells of slightly less and more volume with the shape and atoms relaxed, at 0 K", "program": "dft", "known_error": "In our tests of r²SCAN on nine mostly stiff crystals without moments, the gap's dE/d ln V was on average 1.0 eV from the measured one and its dE/dP 7 meV per GPa, though a soft crystal's error per GPa can be many times that."}, "notes": ["The remaining notes are on the crystal's structure and ground state.", "In an intermetallic compound, boride, carbide or silicide of a transition metal, the gap in r²SCAN can be too wide as well as too narrow."], "values": {"gap_slope_with_pressure_meV_per_GPa": 13.1, "gap_slope_with_log_volume_eV": -1.63, "least_direct_gap_slope_with_log_volume_eV": -1.46, "hydrostatic_bulk_modulus_GPa": 124}, "structure": {"cell": {"a": 6.599}, "sites": [["Mg", "4a", 0, 0, 0], ["Zr", "4c", 0.25, 0.25, 0.25], ["Rh", "4b", 0.5, 0.5, 0.5], ["In", "4d", 0.75, 0.75, 0.75]], "relaxed_in": "r²SCAN", "starting_structure": "a calculated one from the Open Quantum Materials Database"}, "ground_state": {"method": "r²SCAN", "program": "dft", "energy_above_hull_meV_per_atom": 66, "band_gap_eV": 0.56, "magnetic_order": "none"}, "notes_on_the_results": {"notes": ["With 2% less and more volume (steps of 0.02 in ln V), and the shape and atoms relaxed, the pressure changes by +2.59 and −2.37 GPa, which is a bulk modulus of 124 GPa.", "The r²SCAN gap changes by +33 meV when squeezed and by −32 meV when stretched, so dE/d ln V is −1.63 eV and dE/dP is 13.1 meV per GPa.", "The least direct gap changes by +29 meV when squeezed and by −29 meV when stretched, so its dE/d ln V is −1.46 eV and its dE/dP is 11.8 meV per GPa."]}, "run_times": {"this_property": ["r²SCAN relaxation in a fixed cell, 3 runs (4 atoms, 8×8×8 k-mesh, 1 step): 4 to 5 s each on 4 vCPUs (AMD EPYC), summing to 14 s.", "r²SCAN single point with band energies, 3 runs (4 atoms, 7×7×7 k-mesh): from 3 s (bands at 32 k-points) to 3 s (bands at 20 k-points) on 4 vCPUs (AMD EPYC), summing to 9 s.", "Together these used 92 vCPU-seconds."]}}